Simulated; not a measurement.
{"film": "amorphous GeS₂", "guest": "Ge", "charge": "0", "method": "Plane-wave PAW DFT in our DFT code, at Γ, in fixed periodic cells with one added atom of the guest. Many starts were proposed by a learned potential, and r²SCAN found every structure here, with a cutoff of 330 eV, coarse grids and a held total spin. Energies are single points at those structures, with a free spin and the program's search for lower electronic states, in r²SCAN, r²SCAN+rVV10 and PBEsol at 570 eV, and in HSE06 and DD-PBE0 at 510 eV. (The cutoffs are smooth, and the program's warnings quote their upper ends, 10% higher.) Another method may prefer another site, spin or path than r²SCAN's. DD-PBE0 is PBE0 with 1/ε∞ of exact exchange, here 0.23. A full shell with a wide gap was tested for a magnetic state only in r²SCAN. There is no spin–orbit coupling, and no thermal or zero-point term. A cell's highest filled and lowest empty Kohn–Sham levels are given where they lie at the guest, shifted for its images, which can put them outside the gap.", "cells": "The film is modelled by 6 periodic cells, with no surface, which were chosen from 10 for a low energy and a wide gap. First a learned NEP potential quenched them from the melt at a median rate of about 0.5 K/ps under 0.3 GPa, and the learned PET-MAD-S 1.6 annealed those. r²SCAN, in an earlier build of our DFT code, then aged each by keeping whichever of over 100 local disturbances lowered it, and r²SCAN+rVV10 relaxed it to zero stress. This record uses 2 of them. ", "check_against_measurements": "This film and charge haven't been checked. In the method's main check, which it missed, singly charged ions' barriers in SiO₂ and As₂Se₃ were about a quarter too low. Six looser comparisons were from 56% too low to 31% too high, and four disputed or doubtful measurements were missed by factors of 2 to 9.", "known_errors": "Cells' barriers scatter by a median 21% of their mean. A missed chain leaves a barrier too high, and a missed site too low. Searched twice as hard from another seed, 11 barriers under 2.8 eV moved by a mean of 7% (37% at worst). Higher ones are usually too high: 11 moved by a mean of 12% (39% at worst), mostly downwards. The RPA, at r²SCAN's structures, differed from 113 full shells' barriers by a mean of 4%, and VASP's r²SCAN from 14 barriers by 1%. In cells four times as large, 9 barriers at charge +1 moved by a mean of 1.4%, and 3 other saddles weren't found again. Real films have rarer and deeper traps, and other defects, than a few small cells do.", "film_alone": {"atoms_in_a_cell": {"Ge": 34, "S": 68}, "density_g_per_cm3": 2.77, "r²SCAN_permittivity_at_Γ_as_a_median_of_three_cells": {"static": 6.29, "optical": 4.33}, "flaws_summed_over_these_cells": {"Ge with 2 bonds": 3, "Ge with 3 bonds": 2}}, "definitions": "A cell's barrier is the highest top on the lowest chain of hops found that takes the guest from its lowest site to a site at least 10 Å away, and counts from the lowest site. The search, in r²SCAN, pulled the guest from the low sites in many directions, ran elastic bands between some of them, converged the saddles that mattered, and relaxed to both sides of each. The other methods were run only at the first site and r²SCAN's one or two highest tops, so they can miss their own highest. It's that atom's own barrier, with no field and no other defect. The charge is the whole cell's, and the barrier has no correction for its images. The film's strain energy is that of its atoms as they stand, with the guest taken away, over the untouched film. Its lasting change compares the last site with the first, each emptied and relaxed. Two of the film's atoms count as bonded up to 0.33 Å over their covalent radii's sum, unless both are Si, Ge, B or P and they share two or more N, O or C neighbours. A bond is listed as broken or made only if their distance also changes by over 0.5 Å, and a metal's contacts with metals, Si or Ge aren't listed.", "this_charge's_mean_energy_over_the_stablest_at_mid-gap_eV": {"r²SCAN": 0.0, "HSE06": 0.0}, "methods_spread_percent_of_r²SCAN's": 27, "methods_agree_on_the_cells'_order": true, "rates": {"about": "log₁₀ of the rate a second of such a move, from each method's mean barrier, with an assumed prefactor of 10¹³ a second, no field, and the film and the charge unchanged. An error of 0.2 eV is 1.5 powers of ten at 400 °C.", "100 °C": {"r²SCAN": -9.7, "r²SCAN+rVV10": -9.4, "PBEsol": -6.3, "HSE06": -12.4, "DD-PBE0": -12.5, "r²SCAN's_slowest_and_fastest_cells": [-10.8, -8.6]}, "400 °C": {"r²SCAN": 0.4, "r²SCAN+rVV10": 0.6, "PBEsol": 2.3, "HSE06": -1.1, "DD-PBE0": -1.2, "r²SCAN's_slowest_and_fastest_cells": [-0.2, 1.0]}}, "by_cell": {"cell 1": {"search": "10 paths that a learned potential proposed, 647 pulls (78 of them drawing together atoms of the film that had lost a bond) and 21 bands met 280 sites and 76 converged saddles, in 30,224 force calls, of which the last 4,531 gained little or nothing.", "r²SCAN": {"lowest_site": {"film's_bonds_changed": {"broken": {"Ge–S": 4, "S–S": 1}, "made": {"Ge–S": 3}}, "neighbours_Å": "S 2.28, S 2.42, S 2.58", "guest's_Bader_charge_e": 0.86, "cell's_moment_μB": 0, "film's_strain_energy_eV": 1.97, "atoms_within_3.6_Å_of_the_guest_xyz": "S -1.67 0.10 1.55; S 1.18 1.79 1.12; S -0.92 1.66 -1.75; Ge -3.25 0.19 0.01; Ge 2.98 1.52 -0.12; S -2.74 -1.47 -1.54; Ge -2.01 0.08 -2.90; S 3.51 -0.51 0.52"}, "highest_top": {"distance_from_the_lowest_site_Å": 2.5, "film's_bonds_changed_since_then": {"broken": {"Ge–Ge": 1}, "made": {"Ge–S": 2}}, "neighbours_Å": "S 2.44, S 2.45, Ge 2.60", "guest's_Bader_charge_e": 0.74, "cell's_moment_μB": 0, "film's_strain_energy_eV": 2.01, "atoms_within_3.6_Å_of_the_guest_xyz": "S 0.36 -2.08 1.22; S 1.80 1.06 1.28; Ge -1.74 1.60 1.06; S 2.55 -0.52 -1.86; S 0.64 2.84 -1.41; Ge 1.14 3.18 0.73; Ge 3.52 0.63 -0.21"}, "hops": [{"top_eV": 1.34, "neighbours_at_the_top_Å": "S 2.19, S 2.62", "next_site_eV": 0.36, "neighbours_there_Å": "S 2.41, S 2.44, Ge 2.51", "guest_moves_Å": 2.2, "film's_largest_move_Å": 3.7, "lesser_sites_passed": 5}, {"top_eV": 1.76, "neighbours_at_the_top_Å": "S 2.44, S 2.45, Ge 2.60", "next_site_eV": 0.22, "neighbours_there_Å": "S 2.32, Ge 2.58, S 2.62", "guest_moves_Å": 3.8, "film's_largest_move_Å": 1.5, "lesser_sites_passed": 1}, {"top_eV": 1.73, "neighbours_at_the_top_Å": "S 2.37, Ge 2.48", "next_site_eV": 0.57, "neighbours_there_Å": "S 2.29, S 2.43, Ge 2.59", "guest_moves_Å": 4.9, "film's_largest_move_Å": 1.5, "lesser_sites_passed": 4}, {"top_eV": 1.33, "neighbours_at_the_top_Å": "S 2.20, S 2.44, S 2.77", "next_site_eV": 0.87, "neighbours_there_Å": "S 2.26, S 2.51, S 2.66, S 2.79, S 2.80", "guest_moves_Å": 4.5, "film's_largest_move_Å": 1.5, "lesser_sites_passed": 3}, {"top_eV": 1.33, "neighbours_at_the_top_Å": "S 2.35, S 2.49, S 2.51", "next_site_eV": 0.38, "neighbours_there_Å": "S 2.37, S 2.40, S 2.45", "guest_moves_Å": 1.5, "film's_largest_move_Å": 1.8, "lesser_sites_passed": 1}, {"top_eV": 1.51, "neighbours_at_the_top_Å": "S 2.27, Ge 2.47", "next_site_eV": 1.48, "neighbours_there_Å": "S 2.30, Ge 2.46, S 2.54", "guest_moves_Å": 2.3, "film's_largest_move_Å": 0.9}], "film's_bonds_changed_at_the_end": {"broken": {"Ge–S": 4}, "made": {"Ge–S": 5}}, "lasting_change_in_the_film_eV": 0.31}}, "cell 2": {"search": "271 pulls and 9 bands met 134 sites and 26 converged saddles, in 10,152 force calls, of which the last 3,834 gained little or nothing.", "r²SCAN": {"lowest_site": {"film's_bonds_changed": "none", "neighbours_Å": "S 2.39, S 2.52, Ge 2.58", "guest's_Bader_charge_e": 0.72, "cell's_moment_μB": 0, "film's_strain_energy_eV": 1.21, "atoms_within_3.6_Å_of_the_guest_xyz": "S -1.40 1.88 0.47; S -1.47 -0.19 -2.05; Ge 1.47 1.29 -1.68; Ge -1.58 2.11 -1.75; S -1.53 -2.63 1.07; S 3.22 -1.27 0.81"}, "highest_top": {"distance_from_the_lowest_site_Å": 10.0, "film's_bonds_changed_since_then": {"broken": {"Ge–S": 1}}, "neighbours_Å": "S 2.30, S 2.50, S 2.69, S 2.80", "guest's_Bader_charge_e": 0.95, "cell's_moment_μB": 0, "film's_strain_energy_eV": 2.18, "atoms_within_3.6_Å_of_the_guest_xyz": "S -1.51 -1.63 -0.61; S 0.85 0.86 -2.18; S -1.07 2.44 0.38; S 1.32 0.74 2.36; Ge 0.14 -3.14 -0.51; S 1.38 -2.72 1.36; Ge -0.02 2.54 2.40"}, "hops": [{"top_eV": 1.39, "neighbours_at_the_top_Å": "S 2.29, S 2.45", "next_site_eV": 0.98, "neighbours_there_Å": "S 2.35, S 2.44, S 2.67", "guest_moves_Å": 5.8, "film's_largest_move_Å": 1.7, "lesser_sites_passed": 1}, {"top_eV": 1.33, "neighbours_at_the_top_Å": "S 2.30, S 2.73, S 2.81", "next_site_eV": 0.69, "neighbours_there_Å": "S 2.41, S 2.44, S 2.47", "guest_moves_Å": 3.3, "film's_largest_move_Å": 0.7, "lesser_sites_passed": 1}, {"top_eV": 1.25, "neighbours_at_the_top_Å": "S 2.28, S 2.41", "next_site_eV": 0.66, "neighbours_there_Å": "S 2.37, S 2.60, S 2.69", "guest_moves_Å": 3.1, "film's_largest_move_Å": 1.5, "lesser_sites_passed": 1}, {"top_eV": 1.11, "neighbours_at_the_top_Å": "S 2.31, S 2.37", "next_site_eV": 0.52, "neighbours_there_Å": "S 2.45, S 2.58, Ge 2.61", "guest_moves_Å": 4.7, "film's_largest_move_Å": 1.4, "lesser_sites_passed": 3}, {"top_eV": 1.53, "neighbours_at_the_top_Å": "S 2.44, S 2.49", "next_site_eV": 1.21, "neighbours_there_Å": "S 2.41, S 2.60, S 2.66, S 2.79, Ge 2.89", "guest_moves_Å": 2.7, "film's_largest_move_Å": 0.7, "lesser_sites_passed": 1}, {"neighbours_at_the_top_Å": "S 2.30, S 2.50, S 2.69, S 2.80", "next_site_eV": 1.1, "neighbours_there_Å": "S 2.27, S 2.58, S 2.74", "guest_moves_Å": 2.7, "film's_largest_move_Å": 0.8, "lesser_sites_passed": 1}], "film's_bonds_changed_at_the_end": {"broken": {"Ge–S": 1}, "made": {"Ge–S": 1}}, "lasting_change_in_the_film_eV": -0.37}}}, "doubts": ["Some of these results are doubtful; see the notes after them."], "notes_on_the_results": {"doubts": ["At the highest top in cell 1, the program questions the state or energy in HSE06 and DD-PBE0 (gap_may_close).", "At the lowest site in cell 1, the guest binds to or undoes a flaw of the cell's own (Ge with 2 bonds), which may hold some of the charge, and may be rarer in a real film.", "At the lowest site in cell 2, the guest binds to or undoes a flaw of the cell's own (Ge with 3 bonds), which may hold some of the charge, and may be rarer in a real film."]}, "run_times": ["further relaxations at one charge, in r²SCAN at the searches' cutoff, in our DFT code, 2 runs (103 atoms): 106 to 113 s each on one H100.", "a stretch of the search for hops, in r²SCAN at the searches' cutoff, in our DFT code, 5 runs (103 atoms): 367 to 1,765 s each on one H100.", "searches for saddles and their ends with a learned potential, and not DFT, 2 runs (103 atoms): 469 to 482 s each on one shared H100.", "saddles from proposed paths, in r²SCAN at the searches' cutoff, in our DFT code (103 atoms): 208 s on one H100.", "bands that could complete a lower chain, in r²SCAN at the searches' cutoff, in our DFT code, 4 runs (103 atoms): 22 to 66 s each on one H100.", "single points in r²SCAN, with the search for lower states, in our DFT code, 8 runs (102 to 103 atoms): 176 to 2,035 s each on 8 vCPUs (AMD EPYC 9755).", "single points in r²SCAN, then r²SCAN+rVV10, then PBEsol, with the search for lower states, in our DFT code, 6 runs (103 atoms): 270 to 470 s each on 8 vCPUs (AMD EPYC 9755).", "single points in HSE06, then DD-PBE0, with the search for lower states, in our DFT code, 6 runs (103 atoms): 38 to 51 s each on one H100.", "relaxations of the film with the guest taken out, in r²SCAN at the searches' cutoff, in our DFT code, 2 runs (102 atoms): 852 to 1,149 s each on 4 vCPUs (AMD EPYC 9755)."]}